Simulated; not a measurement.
{"formula": "CsSrBiBr6", "space_group": "P312", "property": "band gap", "method": {"name": "HSE06, without phonons or spin–orbit coupling, but for the values that name the coupling", "program": "dft", "known_error": "In our tests on 56 compounds of Tl, Pb or Bi, HSE06 without spin–orbit coupling missed the measured gap by 0.5 eV on average, and was usually too wide."}, "notes": ["HSE06's band edges were sought on its k-mesh, at points where the ground state's bands lie at or near their edges, and where its own levels pointed to a narrower gap. So a place that symmetry doesn't fix is usually taken from those bands, and is only rough.", "The change that spin–orbit coupling makes to the gap is from HSE06 made self-consistent with it.", "In our tests on 16 gaps under 4 eV, HSE06 with the coupling was 0.2 eV narrower than measured on average, and it can be 1 eV narrower in an ionic crystal.", "Coordinates of k are in the reciprocal axes of the conventional cell."], "values": {"band_gap_eV": 4.35, "gap_type": "indirect, but nearly direct", "valence_top_at": "near k = (0.33, 0.33, 0.44)", "conduction_bottom_at": "near k = (0.33, 0.33, 0.23)", "least_direct_gap_eV": 4.37, "least_direct_gap_at": "near k = (0.33, 0.33, 0.23)", "band_gap_with_spin_orbit_eV": 3.24, "gap_type_with_spin_orbit": "indirect", "least_direct_gap_with_spin_orbit_eV": 3.27}, "structure": {"cell": {"a": 7.73, "c": 7.378}, "sites": [["Cs", "1a", 0, 0, 0], ["Sr", "1d", "1/3", "2/3", 0.5], ["Bi", "1f", "2/3", "1/3", 0.5], ["Br", "6l", 0.3896, 0.0161, 0.7309]], "relaxed_in": "r²SCAN+rVV10", "starting_structure": "a calculated one from the Alexandria database"}, "ground_state": {"method": "r²SCAN+rVV10", "program": "dft", "energy_above_hull_meV_per_atom": 56, "band_gap_eV": 3.86, "band_gap_with_spin_orbit_eV": 2.79, "magnetic_order": "none"}, "notes_on_the_results": {"notes": ["At their nearest, the two edges' k-points lie 0.17 Å⁻¹ apart."]}, "run_times": {"this_property": ["HSE06 single point with band energies, 2 runs (9 atoms): 17 s (12 k-points, bands at 4 k-points) and 22 s (3×3×3 k-mesh, bands at 5 k-points) on 16 vCPUs (AMD EPYC).", "HSE06+SOC single point with band energies (9 atoms, 12 k-points, bands at 4 k-points): 2.3 min on 16 vCPUs (AMD EPYC).", "Together these used 47 vCPU-minutes."]}}